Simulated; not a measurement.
{"formula": "KCa7Si3O12F3", "space_group": "P31c", "property": "Bader charges", "method": {"name": "r²SCAN, with Bader's analysis of the density", "program": "our DFT code", "known_error": "In our tests on over 100 crystals, our DFT code's and VASP's mean charges of an element differed by 0.01 e in the median, and by about 0.3 e at most, in perchlorates, where our DFT code's match a calculation with all the electrons."}, "notes": ["A Bader charge is not an oxidation state: in a salt it's usually smaller, and in an alloy it also counts how the atoms share the space.", "Our own script averages the atoms' charges, and gives any maximum of the density on a bond between two like atoms of a non-metal or metalloid to those atoms.", "The remaining notes are on the crystal's structure and ground state.", "The gap in r²SCAN is typically 20 to 30% too narrow, by our tests."], "values": {"mean_charges_e": {"K": 0.84, "Ca": 1.63, "Si": 3.29, "O": -1.63, "F": -0.85}, "mean_basin_volumes_Å3": {"K": 17.1, "Ca": 11.7, "Si": 2.8, "O": 15.6, "F": 13.0}}, "structure": {"cell": {"a": 10.794, "c": 6.606}, "sites": [["K", "2b", "1/3", "2/3", -0.0007], ["Ca", "2a", 0, 0, 0.036], ["Ca", "6c", 0.0616, 0.5179, 0.6381], ["Ca", "6c", 0.1754, 0.8046, 0.316], ["Si", "6c", 0.1529, 0.8158, 0.8391], ["O", "6c", 0.0321, 0.8587, 0.7796], ["O", "6c", 0.0557, 0.3419, 0.9635], ["O", "6c", 0.0738, 0.6704, 0.9761], ["O", "6c", 0.2173, 0.7699, 0.6475], ["F", "6c", 0.1524, 0.5638, 0.3077]], "relaxed_in": "r²SCAN", "starting_structure": "a measured one from the Crystallography Open Database"}, "ground_state": {"method": "r²SCAN", "program": "our DFT code", "energy_above_hull_meV_per_atom": 0, "magnetic_order": "none"}, "run_times": {"this_property": ["Our DFT code, r²SCAN single point with Bader charges (52 atoms, 81 k-points): 54 s on 16 vCPUs (AMD EPYC)."]}}